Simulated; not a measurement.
{"formula": "Mg6ZnIn5", "space_group": "P2/m", "property": "plasma frequency and Fermi velocity", "method": {"name": "r²SCAN", "program": "The DFT code and BoltzTraP2 26.3.1", "known_error": "In our tests on 28 metals, its plasma frequencies missed the measured ones by 13% in the median and were mostly too high, most of all in the magnets Fe and FeSn, at 1.7 and 2.6 times the measured."}, "notes": ["The sums over the Fermi surface are at 300 K, without spin–orbit coupling. The plasma frequency is Drude's, unscreened. All electrons are taken to have one mean free path λ, which isn't calculated. Correlations that make electrons heavier are left out."], "caution": "Some of these results are doubtful; see the notes after them.", "structure": {"cell": {"a": 5.372, "b": 6.355, "c": 7.682, "beta": 92.36}, "sites": [["Mg", "2i", 0, 0.2445, 0], ["Mg", "4o", 0.3377, 0.2456, 0.6747], ["Zn", "1d", 0.5, 0, 0], ["In", "1e", 0.5, 0.5, 0], ["In", "2m", 0.1703, 0, 0.3289], ["In", "2n", 0.1668, 0.5, 0.3374]], "relaxed_in": "r²SCAN", "starting_structure": "a calculated one from the Alexandria database"}, "values": {"plasma_frequency_eV": 8.07, "rms_fermi_velocity_1e5_m_per_s": 12.6, "resistivity_times_mean_free_path_1e-16_ohm_m2": 10.1, "lowest_plasma_frequency_eV": 7.3, "highest_plasma_frequency_eV": 8.64, "resistivity_times_mean_free_path_along_best_axis_1e-16_ohm_m2": 9.12, "resistivity_times_mean_free_path_along_worst_axis_1e-16_ohm_m2": 11.5}, "ground_state": {"method": "r²SCAN", "program": "dft", "energy_above_hull_meV_per_atom": 27, "magnetic_order": "none"}, "notes_on_the_results": {"notes": ["The plasma frequency is 8.64 eV along b, 8.21 at 25° from [10−1] and 7.30 at 5° from [101], with a root mean square of 8.07. On their own k-mesh, these sums have 0.34 states per eV and atom at the Fermi level.", "The resistivity times λ is 9.12 × 10⁻¹⁶ Ω m² along b, 9.84 at 24° from a and 11.5 at 9° from [101], with a harmonic mean of 10.1.", "These figures aren't quite converged: between the two densest k-meshes that were used, the lowest, the middle and the highest plasma frequency differ by 0.27, 0.27 and 0.21 eV, and their root mean square by 3%.", "A check of the slopes at some points suggests that the interpolation makes the plasma frequency about 5% too low."]}, "run_times": {"this_property": ["r²SCAN single point with band energies, 17 runs (12 atoms, 180 k-points): from 11 s (bands at 90 k-points) to 68 s (bands at 2,117 k-points) on 16 vCPUs (AMD EPYC), summing to 11 min.", "BoltzTraP2, band interpolation and Boltzmann transport, 4 runs (12 atoms, 8 bands): from 16 s (220 irreducible k-points) to 28 s (1,635 irreducible k-points) on 4 vCPUs (AMD EPYC), summing to 78 s.", "BoltzTraP2, band interpolation and Boltzmann transport, 2 runs (12 atoms, 8 bands): 65 s (4,473 irreducible k-points) and 8.9 min (12,702 irreducible k-points) on 32 vCPUs (Intel Xeon).", "Together these used 8.5 vCPU-hours."]}}